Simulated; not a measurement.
{"formula": "Li2Nb4O11", "space_group": "C2/m", "property": "large polarons", "method": {"name": "r²SCAN+rVV10, by Fröhlich's model and Feynman's solution of it, from the band masses, the Born charges and the vibrations at Γ, with the response to a field in r²SCAN", "program": "dft", "known_error": "In our tests on six simple semiconductors and halides, the electrons' coupling lay within 20% of the value that follows from measurements in five (listed by Devreese, arXiv:cond-mat/0004497) and was half of it in CuCl (whose measured phonon we took from memory), and holes, edges of d or f bands and compounds of Pb, Bi or Po weren't tested."}, "notes": ["Masses are in electron masses, at the polar phonons' energy from each band edge, and α is the Fröhlich coupling. The model leaves out short-range forces, which can trap a carrier whatever its α.", "Here k is in the reciprocal vectors of the cell that is given.", "The remaining notes are on the crystal's structure and ground state.", "In a wide-gap oxide of Ti, V, Nb, Ta, Mo or W, the gap in r²SCAN+rVV10 is typically 0 to 15% below the measured edge of absorption, by our tests."], "caution": "Some of these results are doubtful; see the notes after them.", "values": {"electron_frohlich_coupling": null, "electron_polaron_binding_meV": null, "electron_polaron_mass_m_e": null, "hole_frohlich_coupling": null, "hole_polaron_binding_meV": null, "hole_polaron_mass_m_e": null, "mean_longitudinal_polar_phonon_meV": null}, "structure": {"cell": {"a": 15.496, "b": 3.727, "c": 11.072, "beta": 133.59}, "sites": [["Li", "4i", 0.1476, 0, 0.8539], ["Nb", "4i", 0.1709, 0, 0.1832], ["Nb", "4i", 0.3867, 0, 0.6141], ["O", "2a", 0, 0, 0], ["O", "4i", 0.1585, 0, 0.3914], ["O", "4i", 0.2179, 0, 0.0765], ["O", "4i", 0.3433, 0, 0.4117], ["O", "4i", 0.3391, 0, 0.7653], ["O", "4i", 0.4564, 0, 0.2345]], "relaxed_in": "r²SCAN+rVV10", "starting_structure": "a calculated one from the Alexandria database"}, "ground_state": {"method": "r²SCAN+rVV10", "program": "dft", "energy_above_hull_meV_per_atom": 100, "magnetic_order": "none"}, "notes_on_the_results": {"notes": ["A vibration at Γ is imaginary, at 160i cm⁻¹, so the crystal would distort. That vibration's kinetic energy is 88% Li and 12% O.", "ε∞ is 3.83. What follows is for the undistorted crystal, and leaves out any vibration that stays imaginary with the long wave's own field. By the others, 1/ε∞ − 1/ε₀, as a mean over directions, is 0.211. The longitudinal polar modes that screen most lie between 36 and 118 meV. One mean stands for them only roughly. Of all this, only ε∞ counts as a value.", "Electrons, at the zone-boundary point k = (1, 0, 0): the conductivity mass is 1.6, and α uses ⟨√m⟩² = 2.4. Summed over the polar modes, α is 4.92, and with a mean phonon of 68 meV the length √(ħ/2mω) is 4.8 Å. The polaron is bound by 358 meV, and its mass is 33. With the band's anisotropy, the coupling is taken to add to the polaron's mass as α = 7.44 would in a round band. By direction and band, the masses run from about 0.68 to 31 or more, so one mass stands for them only roughly. The polaron's mass is unsure, since at so strong a coupling it rises steeply with any error in α, and the carrier may trap itself. None of these numbers for the electrons counts as a value, since the crystal would distort.", "Holes, at a point near k = (0.99, 0.5, −0.5): the conductivity mass is 6.7, and α uses ⟨√m⟩² = 13. Summed over the polar modes, α is 11.06, and with a mean phonon of 69 meV the length √(ħ/2mω) is 2.1 Å. The polaron is bound by 1090 meV, and its mass is 16000. With the band's anisotropy, the coupling is taken to add to the polaron's mass as α = 19.14 would in a round band. By direction and band, the masses run from about 2.4 to 77 or more, so one mass stands for them only roughly. The polaron's binding and mass are unsure, since so strongly coupled a carrier may well trap itself and hop, which a large polaron's model doesn't describe. Another valley at a point near k = (0.37, 0.01, −0.56), 0.15 eV further from the gap, is left out. None of these numbers for the holes counts as a value, since the crystal would distort.", "The remaining notes are on the crystal's structure and ground state.", "Another structure of this formula, one from the Materials Project in space group C2/c, lies 45 meV per atom below the crystal."]}, "run_times": {"this_property": ["r²SCAN+rVV10 finite-difference Γ-point phonons with their ground state (17 atoms, 48 k-points): 1.7 min on 16 vCPUs (AMD EPYC).", "r²SCAN DFPT permittivity and Born charges with their ground state (17 atoms, 48 k-points, further k-points of its own for the field's response): 15 s on 16 vCPUs (AMD EPYC).", "r²SCAN+rVV10 single point with band energies, 3 runs (17 atoms, 48 k-points): from 8 s (bands at 22 k-points) to 22 s (bands at 393 k-points) on 16 vCPUs (AMD EPYC), summing to 42 s.", "r²SCAN+rVV10 single point with band energies, 3 runs (17 atoms, 48 k-points): from 7 s (bands at 1 k-point) to 12 s (bands at 15 k-points) on 4 vCPUs (AMD EPYC), summing to 29 s.", "Together these used 44 vCPU-minutes."]}}